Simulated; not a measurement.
{"formula": "BaMnGa2Ge", "space_group": "P4/mmm", "property": "magnetic ordering temperature, exchange couplings and magnons", "method": {"name": "r²SCAN linear response, with a classical Monte Carlo", "program": "The DFT code and UppASD 6.0.2"}, "notes": ["The spins are turned slightly, with all the electrons free to relax, and the energy is mapped on E = −Σ J e·e over pairs of unit vectors, so a positive J favours parallel spins.", "The Curie–Weiss temperature is much rougher than an ordering temperature, and can have the wrong sign where couplings compete.", "A coupling's neighbours are the number of such pairs that an atom of its first site has, on average.", "The remaining notes are on the crystal's structure and ground state.", "r²SCAN can give a metal moments that are too large, or that the real one lacks, and can choose the wrong order."], "caution": "Some of these results are doubtful; see the notes after them.", "values": {"neel_temperature_K": 891, "mean_field_temperature_K": 1240, "curie_weiss_temperature_K": -1050, "model_keeps_the_order": true, "magnon_bandwidth_meV": 348, "fastest_magnon_speed_km_per_s": 130, "mean_spins_with_what_they_induce_μB": {"Mn": 1.95}, "chief_couplings": [{"pair": "Mn–Mn", "distance_Å": 4.76, "neighbours": 2, "spins": "opposed", "J_meV": -61.3}, {"pair": "Mn–Mn", "distance_Å": 4.82, "neighbours": 4, "spins": "opposed", "J_meV": -44.9}, {"pair": "Mn–Mn", "distance_Å": 6.77, "neighbours": 8, "spins": "parallel", "J_meV": 1.6}, {"pair": "Mn–Mn", "distance_Å": 6.82, "neighbours": 4, "spins": "parallel", "J_meV": 5.3}, {"pair": "Mn–Mn", "distance_Å": 8.31, "neighbours": 8, "spins": "opposed", "J_meV": 0.9}]}, "structure": {"cell": {"a": 4.819, "c": 4.758}, "sites": [["Ba", "1a", 0, 0, 0], ["Mn", "1d", 0.5, 0.5, 0.5], ["Ga", "2e", 0, 0.5, 0.5], ["Ge", "1c", 0.5, 0.5, 0]], "relaxed_in": "r²SCAN", "starting_structure": "a calculated one from the Alexandria database"}, "ground_state": {"method": "r²SCAN", "program": "dft", "energy_above_hull_meV_per_atom": 161, "magnetic_order": "antiferromagnetic"}, "notes_on_the_results": {"notes": ["In this calculation it is a metal.", "All of one atom's couplings add up to: Mn +320 meV. In such a sum each counts as positive where it favours this order. The model fades them out between 12 and 24 Å, and each sum is of the faded ones, though the chief couplings are given whole. In the model, parallel spins lie 296 meV per spin above this order, with the structure held.", "In the model this order is stable against every small turn, so no spiral, canting or other order lies lower.", "The magnons are from linear spin-wave theory without anisotropy. The higher magnons would be broadened by the electrons' spin flips.", "The response is on a k-mesh of 432 points, with a smearing of 0.1 eV.", "A metal's distant couplings converge slowly. In our test on 142 metals of up to 16 atoms, by the force theorem, a k-mesh 1.5 times as fine, with the couplings faded out by 36 Å, changed the mean-field temperature by a median 1%. It changed those stiffnesses and magnon speeds that we would give as values by a median 3%, and one in ten by over 14%, and it reversed the order's stability against small turns in 9 of the metals."]}, "run_times": {"this_property": ["r²SCAN single point (10 atoms, 75 k-points, spin-polarised, light settings): 9 s on 4 vCPUs (AMD EPYC).", "r²SCAN single point with exchange couplings (10 atoms, 432 k-points, spin-polarised): 6.2 min on 4 vCPUs (Intel Xeon).", "UppASD, classical Heisenberg Monte Carlo temperature scan with the model's ground state and spin waves (2 spins and 502 couplings per cell, supercells of some thousands of spins): 4.9 min on 2 vCPUs (AMD EPYC).", "Together these used 35 vCPU-minutes."]}}